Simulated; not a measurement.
{"formula": "Ba2HoSbO6", "space_group": "Fm-3m", "property": "elastic stiffness", "method": {"name": "r²SCAN, from the stresses under strains of about 1% with the atoms relaxed, at 0 K", "program": "our DFT code", "known_error": "In our tests of r²SCAN on semiconductors and insulators without moments, the bulk modulus was typically 6% from the measured one (167 crystals), and the shear modulus 4%, mostly too high (57)."}, "notes": ["The constants are the independent ones, in Voigt's notation.", "The first three moduli are a polycrystal's, as Hill's means of Reuss's and Voigt's bounds, and they give the sound speeds and the Debye temperature. The hydrostatic bulk modulus is a single crystal's, in the limit of zero pressure. The minimum conductivity is Cahill's estimate of what vibrations alone would carry in the same solid fully disordered, at high temperature, and isn't the crystal's.", "An elastically stable crystal can still have unstable vibrations.", "With 4f held in the core, any softening from those electrons' order or their response to a strain is left out. In our tests on 19 such crystals of trivalent lanthanides, eight of them elements, the bulk modulus was typically 4% from the measured one.", "The values leave out spin–orbit coupling.", "The remaining notes are on the crystal's structure and ground state.", "Ho is calculated as trivalent, with its 4f electrons held in the core, so their moment and levels are left out. Its PAW file is pslibrary's, regenerated with an added f projector that was set by agreement with VASP.", "The gap in r²SCAN is usually too narrow, but the 4f levels that are left out, above all Pr's and Tb's, can really lie inside a wide gap, and make the real one narrower still.", "The ground state's values with spin–orbit coupling are our DFT code's without it, plus the changes that VASP finds in r²SCAN, since our DFT code can't add it with our PAW files that hold 4f electrons in the core."], "values": {"bulk_modulus_GPa": 148, "shear_modulus_GPa": 90.2, "young_modulus_GPa": 225, "poisson_ratio": 0.25, "elastically_stable": true, "elastic_constants_GPa": {"C11": 292, "C12": 75.9, "C44": 79.9}, "density_g_per_cm3": 7.33, "hydrostatic_bulk_modulus_GPa": 148, "bulk_modulus_bounds_GPa": [148, 148], "shear_modulus_bounds_GPa": [89.2, 91.2], "universal_anisotropy_index": 0.11, "bulk_over_shear_modulus": 1.64, "young_moduli_along_x_y_z_GPa": [261, 261, 261], "linear_compressibilities_along_x_y_z_per_TPa": [2.25, 2.25, 2.25], "longitudinal_sound_speed_km_per_s": 6.05, "transverse_sound_speed_km_per_s": 3.51, "mean_sound_speed_km_per_s": 3.89, "debye_temperature_K": 471, "minimum_lattice_thermal_conductivity_W_per_m_K": 1.2}, "structure": {"cell": {"a": 8.412}, "sites": [["Ba", "8c", 0.25, 0.25, 0.25], ["Ho", "4a", 0, 0, 0], ["Sb", "4b", 0.5, 0.5, 0.5], ["O", "24e", 0.2632, 0, 0]], "relaxed_in": "r²SCAN", "starting_structure": "a calculated one from the Materials Project"}, "ground_state": {"method": "r²SCAN", "program": "our DFT code", "energy_above_hull_meV_per_atom": 0, "magnetic_order_without_4f_moments": "none"}, "run_times": {"this_property": ["Our DFT code, r²SCAN relaxation in a fixed cell for the elastic constants, 2 runs (10 atoms, 5×5×5 k-mesh, 3 steps): 16 to 17 s each on 4 vCPUs (AMD EPYC)."]}}